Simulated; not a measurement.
{"formula": "RaPdO3", "space_group": "P6_3/mmc", "property": "refractive index and optical absorption", "method": {"name": "r²SCAN by independent particles, moved to HSE06's gap, without excitons, local fields, phonons or spin–orbit coupling", "program": "dft", "known_error": "In our tests on 54 crystals with direct gaps over 1.2 eV, it missed the refractive index measured below the gap by 3% on average, while Abbe numbers were about a quarter too high, and absorption near the edge was often only half the measured."}, "notes": ["If this gap lies between the filled and the empty d levels of Pd, excitations within that shell can absorb light far below it.", "The onsets share the error of HSE06's gap. We have no test on such crystals, and in our tests on nine compounds of Pd, Pt or Ir without moments, none an oxide, fluoride or chloride, HSE06 missed the measured gap by 0.3 eV on average, either way.", "The remaining notes are on the crystal's structure and ground state.", "Nearly all the compounds of Ra from which the hull is built are copies of like elements' compounds, so a missing competing phase is likelier than usual.", "In our tests on compounds of Rh, Ir, Pd, Pt or Au with oxygen or a halogen, the gap in r²SCAN was typically 30 to 50% narrower than HSE06's, which may itself be too wide."], "caution": "Some of these results are doubtful; see the notes after them.", "values": {"refractive_index_at_long_wavelengths": 2.31, "electronic_permittivity": 5.36, "refractive_index_at_589_nm": 2.43, "refractive_index_at_589_nm_by_polarisation": {"across c": 2.33, "along c": 2.63}, "birefringence_at_long_wavelengths": 0.268, "birefringence_at_589_nm": 0.303, "abbe_number": 15, "onset_of_direct_absorption_at_1_per_μm_eV": 3.78, "onset_above_band_gap_eV": 0.73, "onset_of_direct_absorption_at_10_per_μm_eV": 3.99, "direct_absorption_at_589_nm_per_μm": 0, "efficiency_of_an_ideal_solar_cell_0.5_μm_thick_by_direct_absorption_percent": 0.6}, "structure": {"cell": {"a": 5.848, "c": 5.267}, "sites": [["Ra", "2c", "1/3", "2/3", 0.25], ["Pd", "2a", 0, 0, 0], ["O", "6h", 0.8491, 0.6982, 0.25]], "relaxed_in": "r²SCAN", "starting_structure": "a guess, made by putting other elements into another crystal's structure, with its cell estimated from like compounds, by learned potentials and a fit to DFT's volumes"}, "ground_state": {"method": "r²SCAN", "program": "dft", "energy_above_hull_meV_per_atom": 0, "magnetic_order": "none"}, "notes_on_the_results": {"notes": ["Every transition is moved up by 1.33 eV, which makes the least direct gap 3.35 eV, as in HSE06. The band gap in HSE06 is 3.05 eV, and without phonons nothing is absorbed between the two.", "The transition across r²SCAN's least direct gap, at Γ, is forbidden or nearly so: its Kane energy 2|p|²/m is under 0.01 eV. The first transition at that point whose mean Kane energy is 1 eV or more lies 1.15 eV higher.", "Direct absorption that is under 1 per μm, but can still matter in a thick piece, begins at the least direct gap of 3.35 eV.", "The polarisations' onsets lie close together: their spread, from where one reaches 1 per μm to where all do, is 0.02 eV.", "Up to 10 eV, the mean ε₂, smoothed by 0.1 eV, has peaks of 17 at 5.0 eV and 2.8 at 8.6 eV.", "Sunlight (AM1.5G) offers 1.6 mA/cm² above the band gap of 3.05 eV, of which a film 500 nm thick on a mirror, with no reflection at its front, absorbs 0.2 by direct transitions. With only the radiative loss of a perfect absorber with that gap, a film's efficiency would be 0.6%. With so indirect a gap a real film also absorbs with a phonon's help, as silicon does, and could be far more efficient.", "Spin–orbit coupling, which is left out, narrows the least direct gap by 0.14 eV, and may move the onsets by as much."]}, "run_times": {"this_property": ["HSE06 single point with band energies (10 atoms, 80 k-points, bands at 8 k-points): 56 s on 16 vCPUs (Intel Xeon).", "r²SCAN single point with independent-particle optics, 2 runs (10 atoms, 150 k-points): 25 s (1 k-point for the optics, 36 empty bands) and 7.5 min (53 empty bands, k·p interpolation between the k-points) on 4 vCPUs (Intel Xeon).", "Together these used 47 vCPU-minutes."]}}